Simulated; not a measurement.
{"formula": "Rb2TcCl6", "space_group": "Fm-3m", "property": "magnetic ground state among collinear orders", "method": {"name": "r²SCAN+rVV10", "program": "dft", "known_error": "On insulators without a U in our tests, it told rightly whether a magnet has a net moment or is an antiferromagnet in 124 of 135, missed measured ordered moments by 0.4 μB on average, and gave an order to 9 of 22 that really have none. Its competing phases and elements may have used any of our builds. Put on one zero, their energies agreed within 0.13 meV per atom in nine of ten, but about one magnetic run in fifty ended in another state."}, "notes": ["The moments are spins alone, and a site's is that within a sphere whose radius is about 0.4 of its atom's shortest bond. That holds only a third to three quarters of a 4d or 5d ion's spin.", "Without a U, the gap in r²SCAN+rVV10 of a compound with moments on an open d shell can be several times too narrow."], "caution": "Some of these results are doubtful; see the notes after them.", "values": {"magnetic_order": "antiferromagnetic", "kind_of_order_is_decided_in_this_method": true, "net_moment_μB_per_formula_unit": 0.0, "site_moments_μB": {"Tc": [2.06, -2.06], "Cl": [0.04, -0.04]}, "list_of_orders": [{"order": "the ground state's order (spins opposed in 2/3 of the Tc–Tc pairs at 6.98 Å)", "energy_meV_per_magnetic_atom": -9.8}, {"order": "spins opposed in half of the Tc–Tc pairs at 6.98 Å", "energy_meV_per_magnetic_atom": -7.5}, {"order": "parallel spins", "energy_meV_per_magnetic_atom": 0}, {"order": "no moments", "energy_meV_per_magnetic_atom": 1551}]}, "structure": {"cell": {"a": 9.867}, "sites": [["Rb", "8c", 0.25, 0.25, 0.25], ["Tc", "4a", 0, 0, 0], ["Cl", "24e", 0.2394, 0, 0]], "relaxed_in": "r²SCAN+rVV10", "starting_structure": "a calculated one from the Materials Project"}, "ground_state": {"method": "r²SCAN+rVV10", "program": "dft", "energy_above_hull_meV_per_atom": 0}, "notes_on_the_results": {"notes": ["By their coarse meshes of k-points, the list's energies can be several meV off.", "Spins are opposed in 2/3 of the Tc–Tc pairs at 6.98 Å and in none at 9.87 Å. The spins form alternating (100) layers, 4.9 Å apart. With its spins parallel, the net moment is 3.00 μB per formula unit, which counts the spin outside the spheres too.", "This is the lowest state found from four collinear starts. The list's distances and energies, per Tc, are from rougher runs with fewer k-points, on the structure relaxed from parallel spins. With the full k-points, and relaxed only where that promised a gain, this state lies 9.8 meV per Tc below parallel spins. Relaxing this order promised next to no gain, so its structure is the one to which the parallel start relaxed. In the list, the state at +1551 is a metal."]}}